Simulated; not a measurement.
{"formula": "Ba2LuWO6", "space_group": "R-3m", "property": "magnetic ground state among collinear orders", "method": {"name": "r²SCAN+U (U = 3 eV on W)", "program": "dft", "known_error": "On oxides and halides with a U in our tests, it told rightly whether a magnet has a net moment or is an antiferromagnet in 158 of 184, missed measured ordered moments by 0.3 μB on average, and gave an order to 10 of 11 that really have none. Its competing phases and elements may have used any of our builds. Put on one zero, their energies agreed within 0.13 meV per atom in nine of ten, but about one magnetic run in fifty ended in another state."}, "notes": ["The moments are spins alone, and a site's is that within a sphere whose radius is about 0.4 of its atom's shortest bond. That holds only a third to three quarters of a 4d or 5d ion's spin.", "The values with spin–orbit coupling rest on a further run, with no atom moved and the spins started along c. All the others leave it out.", "The gap in r²SCAN+U may be too narrow, but a U on Mo or W can also open a gap in a crystal that is really a metal.", "The magnetic orders were compared without spin–orbit coupling, which is strong on W, and can change which is lowest.", "A U can give moments to a compound with one d electron that really has none, as it does the metal SrVO₃, and VO₂, whose ions really pair.", "With a U, an order of the d orbitals can distort a crystal far more than it really does."], "caution": "Some of these results are doubtful; see the notes after them.", "values": {"magnetic_order": "antiferromagnetic", "kind_of_order_is_decided_in_this_method": true, "net_moment_μB_per_formula_unit": 0.0, "site_moments_μB": {"W": [0.44, -0.44]}, "with_spin_orbit": {"sizes_of_spin_moments_μB": {"W": 0.41}}, "without_it_on_the_same_k_points": {"sizes_of_spin_moments_μB": {"W": 0.44}}, "list_of_orders": [{"order": "the ground state's order (spins opposed in 1/3 of the W–W pairs at 5.87 Å)", "energy_meV_per_magnetic_atom": -2.1}, {"order": "parallel spins", "energy_meV_per_magnetic_atom": 0}, {"order": "spins opposed in all of the W–W pairs at 5.87 Å", "energy_meV_per_magnetic_atom": 0.0}, {"order": "spins opposed in 2/3 of the W–W pairs at 5.87 Å", "energy_meV_per_magnetic_atom": 1.6}]}, "structure": {"cell": {"a": 5.942, "c": 14.274}, "sites": [["Ba", "6c", 0, 0, 0.2511], ["Lu", "3a", 0, 0, 0], ["W", "3b", 0, 0, 0.5], ["O", "18h", 0.1596, 0.8404, 0.5777]], "relaxed_in": "r²SCAN+U (U = 3 eV on W)", "starting_structure": "a calculated one, made by putting other elements into a structure from the Materials Project or the Crystallography Open Database and relaxing it with the learned potential PET-OMat"}, "ground_state": {"method": "r²SCAN+U", "program": "dft", "energy_above_hull_meV_per_atom": 6}, "notes_on_the_results": {"notes": ["By their coarse meshes of k-points, the list's energies can be several meV off.", "The crystal's relaxation began in space group I4/mmm with 10 atoms in the primitive cell, and didn't keep that symmetry.", "The lowest calculated mixture of competing phases rests on the fitted energy of W, with which that metal's compounds are usually off by 0.1 eV for each of its atoms, and seldom by over 0.3. Alloys and other metal-rich compounds of W are left out in r²SCAN+U, and one of them might lower the mixture.", "Spins are opposed in 1/3 of the W–W pairs at 5.87 Å and in 2/3 at 5.94 Å. The spins form alternating (101) layers, 4.8 Å apart.", "This is the lowest state found from five collinear starts. The list's distances and energies, per W, are from rougher runs with fewer k-points, on the structure relaxed from parallel spins. With the two compared states relaxed and with the full k-points, this state lies 2.0 meV per W below parallel spins. The list leaves out the state without moments, which lies at +521.", "The electrons with a U may settle in several states, and this is the lowest that a search found in this cell. The orbitals with a U have less symmetry than the starting structure, and the atoms were free to follow."]}}